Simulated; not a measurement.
{"material": "amorphous Si₇₆N₂₄ at 2.615 g/cm³", "nominal_atomic_percent": {"N": 24.0, "Si": 76.0}, "how_its_cells_were_made": "Learned potentials (NEPs) cooled 6 melts of about 100 atoms (starting temperature 2800 to 3300 K) at 5 to 320 K/ps, at the stated density. Of several coolings of each, the amorphous one of lowest energy was annealed by the learned potential PET-MAD. The amorphous ones were 6 from NEP89. VASP, in r²SCAN+rVV10 without spin, then relaxed each glass's atoms at 0 K. Springs hindered gas molecules from forming while it was hot. The density is an input. So fast a quench leaves far more dangling bonds than a real film has, and the composition may really crystallise or unmix.", "cell": "Number 6 of 6. One cell's values scatter about the glass's.", "atoms_in_the_cell": {"N": 24, "Si": 76}, "structure": {"method": "A learned potential's quench, last relaxed in r²SCAN+rVV10 by our DFT code.", "cubic_cell_side_angstrom": 11.62, "positions_angstrom": {"N": [[3.36, 7.27, 8.5], [1.45, 3.67, 10.13], [1.1, 7.08, 6.76], [3.47, 2.94, 5.77], [1.79, 3.38, 2.83], [11.07, 8.27, 8.74], [2.04, 2.05, 7.81], [2.37, 0.37, 5.47], [0.98, 9.96, 7.14], [10.72, 7.51, 11.5], [1.0, 6.27, 9.68], [10.64, 2.91, 2.66], [0.9, 0.86, 3.14], [0.06, 4.96, 0.59], [0.6, 2.58, 5.25], [2.64, 5.92, 0.35], [2.17, 5.29, 4.94], [2.34, 4.82, 7.63], [10.25, 8.16, 6.4], [2.61, 2.06, 0.46], [11.53, 3.6, 7.74], [10.96, 5.2, 5.39], [3.65, 1.23, 2.97], [2.3, 10.37, 3.11]], "Si": [[7.78, 8.24, 1.35], [2.42, 6.7, 1.95], [3.47, 8.82, 9.28], [6.01, 1.02, 0.66], [5.78, 7.53, 0.32], [10.82, 1.5, 11.36], [2.37, 8.95, 4.31], [5.32, 5.72, 6.38], [5.64, 0.4, 7.52], [2.56, 4.86, 3.32], [8.54, 4.43, 0.38], [9.21, 5.36, 5.64], [4.38, 5.48, 0.26], [11.18, 3.64, 6.08], [1.47, 3.56, 8.4], [1.91, 6.39, 8.15], [6.98, 10.29, 6.71], [6.84, 11.02, 10.83], [3.1, 2.56, 2.02], [6.25, 1.48, 4.33], [0.51, 7.45, 3.12], [11.03, 10.89, 0.52], [10.94, 6.43, 1.29], [9.11, 11.2, 6.34], [4.38, 4.17, 9.92], [3.8, 10.82, 8.12], [9.51, 9.2, 5.25], [6.5, 3.78, 6.97], [5.19, 0.23, 2.69], [2.07, 1.94, 6.1], [0.17, 8.47, 7.14], [7.22, 10.16, 2.6], [9.33, 1.69, 2.78], [8.49, 1.33, 4.93], [9.04, 5.56, 8.03], [7.6, 2.57, 1.38], [7.65, 5.53, 3.88], [2.44, 0.38, 3.77], [3.36, 10.66, 11.61], [9.32, 1.66, 9.56], [9.92, 3.48, 8.33], [6.96, 1.22, 9.33], [4.61, 4.3, 2.29], [10.65, 3.56, 0.97], [6.4, 3.45, 9.29], [2.29, 0.81, 9.0], [0.58, 10.9, 2.54], [10.77, 9.4, 3.4], [5.04, 2.18, 6.11], [1.57, 9.58, 10.48], [7.79, 5.16, 9.9], [4.17, 7.87, 3.05], [5.96, 7.08, 4.49], [9.58, 7.75, 7.97], [1.34, 5.18, 11.02], [8.7, 3.15, 6.3], [10.07, 11.43, 8.47], [9.69, 8.94, 0.07], [9.4, 10.99, 2.25], [0.21, 7.73, 10.18], [6.5, 7.1, 9.77], [0.73, 6.25, 5.22], [0.67, 10.81, 8.69], [7.2, 9.06, 4.73], [3.85, 10.02, 2.18], [1.41, 2.09, 10.86], [3.25, 4.63, 6.13], [4.74, 6.18, 8.6], [0.49, 2.48, 3.46], [8.7, 6.18, 1.93], [8.77, 10.07, 9.9], [3.9, 1.36, 11.06], [7.54, 8.76, 8.45], [6.55, 3.53, 3.21], [5.1, 9.4, 10.8], [2.45, 10.4, 6.25]]}}, "density": {"method": "It's an input.", "g_per_cm3": 2.62}, "pressure": {"method": "The static pressure at that density, in r²SCAN+rVV10 by our DFT code.", "known_error": "It was within 1.5 GPa of VASP's in 19 films. It depends on the quench, and isn't a prediction of a deposited film's stress.", "gpa": 2.6}, "thermal_conductivity": {"method": "Calculated by the harmonic theory of Allen and Feldman, in r²SCAN+rVV10 without spin, by our plane-wave PAW DFT code. That relaxed the cell's atoms again at its volume, to 0.003 eV/Å, and found its force constants by perturbation theory, at 500 eV and the k-point (¼, ¼, ¼). They were interpolated to 4×4×4 wavevectors. The long-ranged forces of the Born charges are left out in this cell, where the filled and empty levels at that k-point, which may be a defect's, lie within 0.5 eV, and the levels there are smeared by 0.05 eV. A mode's diffusivity sums its couplings to the others by the heat flux, and we gave that sum's delta function a Gaussian's standard deviation of 1.3 meV, which is four spacings of the lower half of the modes. The modes have Bose–Einstein statistics, and the structure is frozen at every temperature. Anharmonicity, the long free paths of sound waves, any electrons' heat and a film's interfaces are left out.", "known_error": "It failed its check, and can read far too low. For 17 films of silicon nitride, silicon and carbon at room temperature, it gave a median 0.7 of the measured value, and 0.4 to 1.0 for eight in ten. It told them apart no better than one constant does. Hydrogenated silicon came out at a third of the measured value, and a bulk diamond-like carbon at under a tenth. Three carbon films read 0.8 to 1.5 at room temperature, and 0.4 to 0.9 at 100 K.", "cautions": ["Some of these results are doubtful; see the notes after them."], "at_300_k_w_per_m_k": 0.799, "along_x_y_and_z_at_300_k_w_per_m_k": [0.757, 0.863, 0.777], "by_temperature_w_per_m_k": {"100 K": 0.42, "150 K": 0.588, "200 K": 0.692, "250 K": 0.757, "300 K": 0.799, "400 K": 0.847, "500 K": 0.873, "600 K": 0.887}, "notes_on_the_results": {"cautions": ["In this cell, halving or doubling the Gaussian changes the value at 100 K by 11%."]}}, "run_times": ["r²SCAN+rVV10 relaxation, perturbation theory and Allen–Feldman sums in our DFT code (100 atoms): 571 s on 16 vCPUs (AMD EPYC)."]}